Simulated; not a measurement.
{"formula": "RbI", "space_group": "Fm-3m", "property": "sound speeds, the Debye temperature, and rough estimates of the thermal conductivity", "method": {"name": "Christoffel's equation for sound, starting from the crystal as relaxed in optB86b-vdW", "program": "VASP 6.6.1", "run_in": "optB86b-vdW", "by_quantity": ["Debye temperature, longitudinal speed of sound, transverse speed of sound: optB86b-vdW, from the elastic constants"], "in_general": "The elastic constants, from strained cells in the ground state's own method, give the speeds and the Debye temperature. Cahill's model gives the conductivity of a glass, and Slack's formula a rough one for the crystal, with no scattering calculated and the anharmonicity guessed from Poisson's ratio. In our test on 51 measured crystals, with r²SCAN's elastic constants, Slack's was typically off by a factor of 2.6, either way. The ground state's own program gives the stresses. Our own scripts fit the elastic constants to them, and apply the published formulas."}, "structure": {"cell": {"a": 7.305}, "sites": [["Rb", "4a", 0, 0, 0], ["I", "4b", 0.5, 0.5, 0.5]], "relaxed_in": "optB86b-vdW", "starting_structure": "a measured one from the Crystallography Open Database"}, "values": {"longitudinal_sound_speed_of_a_polycrystal_in_km/s": 2.32, "shear_sound_speed_of_a_polycrystal_in_km/s": 1.25, "Debye_mean_of_the_sound_speeds_in_km/s": 1.27, "highest_sound_speed_in_any_direction_in_km/s": 2.97, "lowest_sound_speed_in_any_direction_in_km/s": 0.84, "acoustic_impedance_of_a_polycrystal_in_MRayl": 8.4, "Debye_temperature_from_the_elastic_constants_in_K": 103, "least_lattice_thermal_conductivity_at_300_K_by_Cahill's_model_in_W/(m_K)": 0.2, "lattice_thermal_conductivity_at_300_K_by_Slack's_formula_in_W/(m_K)": 0.9}, "notes_on_the_results": {"notes": ["Sound, from the elastic constants by VASP's optB86b-vdW: in a polycrystal 2.32 km/s lengthwise and 1.25 in shear, from a bulk modulus of 12.0 GPa, a shear modulus of 5.6 GPa and a density of 3.62 g/cm³. Its acoustic impedance is 8.4 MRayl.", "The three waves' speeds in km/s are 2.97, 0.84 and 0.84 along a. Over all directions they range from 0.84 to 2.97.", "Debye temperature: 103 K, from a mean speed of 1.27 km/s, which is over the single crystal's directions and weights the slowest waves most.", "Cahill's model gives 0.20 W/(m K) at 300 K for the conductivity that its lattice would have as a glass, which is roughly the least that it could have.", "Slack's formula gives 0.91 W/(m K) at 300 K, for 2 atoms in the primitive cell and a Grüneisen parameter of 1.76, which is only guessed from Poisson's ratio, 0.30. No scattering of phonons was calculated."]}, "run_times": {"this_calculation": ["The learned potential PET-OMat, finite-difference Hessian to precondition DFT's relaxation, 2 runs (2 atoms): 1 s each on 4 vCPUs (AMD EPYC).", "VASP, optB86b-vdW relaxation in a fixed cell for the elastic constants, 2 runs (2 atoms, 6×6×6 k-mesh, 1 step): 28 to 32 s each on 16 vCPUs (AMD EPYC).", "Together these used 16 vCPU-minutes."]}}